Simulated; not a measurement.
{"formula": "Cs2CdGeCl6", "space_group": "Fm-3m", "property": "electric field gradients and quadrupole couplings", "method": {"name": "r²SCAN+rVV10", "program": "dft", "known_error": "In our tests on 74 crystals, 83 quadrupole couplings of various elements lay typically 10% from the measured ones, and within 25% four times in five, though small ones can be far off."}, "notes": ["The gradients are for atoms at rest. Vzz is the tensor's principal value of largest size. A coupling is the size of eQVzz/h, for the isotope's tabulated quadrupole moment Q (Stone, IAEA, INDC(NDS)-0833, 2021).", "The remaining notes are on the crystal's structure and ground state.", "The gap of a halide in r²SCAN+rVV10 is typically 25 to 35% too narrow, by our tests."], "structure": {"cell": {"a": 10.47}, "sites": [["Cs", "8c", 0.25, 0.25, 0.25], ["Cd", "4a", 0, 0, 0], ["Ge", "4b", 0.5, 0.5, 0.5], ["Cl", "24e", 0.2495, 0, 0]], "relaxed_in": "r²SCAN+rVV10", "starting_structure": "a calculated one from the Open Quantum Materials Database"}, "values": {"sites": {"Cs": {"Vzz_1e21_V_per_m2": 0.0}, "Cd": {"Vzz_1e21_V_per_m2": 0.0}, "Ge": {"Vzz_1e21_V_per_m2": 0.0}, "Cl": {"Vzz_1e21_V_per_m2": 12.7, "asymmetry": 0.0, "Vzz_axis": "along ⟨100⟩ (along its bonds to Cd and Ge)", "isotope": "35Cl", "quadrupole_coupling_size_MHz": 25.0, "highest_NQR_line_MHz": 12.5}}}, "ground_state": {"method": "r²SCAN+rVV10", "program": "dft", "energy_above_hull_meV_per_atom": 16, "magnetic_order": "none"}, "notes_on_the_results": {"notes": ["Among the atoms of Cl, Vzz lies along 3 different directions.", "By Löwdin's projections, Cl's p orbital along the axis of Vzz holds 1.71 electrons, and the two across it 1.89 each on average. These counts move charge from anions to cations, so they compare only between sites with like neighbours, and to about 0.03 electron. In our tests an imbalance of under 0.2 electron followed the gradient poorly."]}, "run_times": {"this_property": ["r²SCAN+rVV10 single point with electric field gradients (10 atoms, 5×5×5 k-mesh): 21 s on 4 vCPUs (Intel Xeon).", "r²SCAN+rVV10 single point (10 atoms, 5×5×5 k-mesh): 17 s on 4 vCPUs (Intel Xeon).", "Together these used 2.5 vCPU-minutes."]}}